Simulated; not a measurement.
{"formula": "GeSi3", "space_group": "P-4m2", "property": "band gap under pressure", "method": {"name": "r²SCAN, from cells of slightly less and more volume with the shape and atoms relaxed, at 0 K", "program": "dft", "known_error": "In our tests of r²SCAN on nine mostly stiff crystals without moments, the gap's dE/d ln V was on average 1.0 eV from the measured one and its dE/dP 7 meV per GPa, though a soft crystal's error per GPa can be many times that."}, "structure": {"cell": {"a": 3.885, "c": 5.493}, "sites": [["Ge", "1a", 0, 0, 0], ["Si", "1c", 0.5, 0.5, 0.5], ["Si", "2g", 0, 0.5, 0.2549]], "relaxed_in": "r²SCAN", "starting_structure": "an ordered model of a disordered alloy, made by putting other elements into a structure from the Materials Project or the Crystallography Open Database and relaxing it with the learned potential PET-OMat"}, "values": {"gap_slope_with_pressure_meV_per_GPa": -21.5, "gap_slope_with_log_volume_eV": 1.96, "least_direct_gap_slope_with_log_volume_eV": 1.73, "hydrostatic_bulk_modulus_GPa": 90.9}, "ground_state": {"method": "r²SCAN", "program": "dft", "energy_above_hull_meV_per_atom": 8, "band_gap_eV": 0.55, "magnetic_order": "none"}, "notes_on_the_results": {"notes": ["With 2% less and more volume (steps of 0.02 in ln V), and the shape and atoms relaxed, the pressure changes by +1.90 and −1.74 GPa, which is a bulk modulus of 90.9 GPa. Each 1% of volume changes a by 0.34% and c by 0.33%.", "The r²SCAN gap changes by −40 meV when squeezed and by +39 meV when stretched, so dE/d ln V is 1.96 eV and dE/dP is −21.5 meV per GPa.", "The least direct gap changes by −36 meV when squeezed and by +34 meV when stretched, so its dE/d ln V is 1.73 eV and its dE/dP is −19.1 meV per GPa.", "The remaining notes are on the crystal's structure and ground state.", "At its size, the gap in r²SCAN is typically 20 to 40% too narrow, by our tests, and can be under half the real one."]}, "run_times": {"this_property": ["r²SCAN relaxation in a fixed cell, 5 runs (4 atoms, 490 k-points): from 5 s (1 step) to 9 s (2 steps) on 4 vCPUs (AMD EPYC), summing to 37 s.", "r²SCAN single point with band energies, 3 runs (4 atoms, 256 k-points, bands at 49 k-points): 6 s each on 4 vCPUs (AMD EPYC), summing to 18 s.", "Together these used 3.7 vCPU-minutes."]}}